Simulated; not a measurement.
{"formula": "LaRh3Sb", "space_group": "Imma", "property": "plasma frequency and Fermi velocity", "method": {"name": "r²SCAN", "program": "The DFT code and BoltzTraP2 26.3.1", "known_error": "In our tests on 28 metals, its plasma frequencies missed the measured ones by 13% in the median and were mostly too high, most of all in the magnets Fe and FeSn, at 1.7 and 2.6 times the measured."}, "notes": ["BoltzTraP2 interpolated the bands from 3828 irreducible k-points. The sums over the Fermi surface are at 300 K, without spin–orbit coupling. The plasma frequency is Drude's, unscreened. All electrons are taken to have one mean free path λ, which isn't calculated. Correlations that make electrons heavier are left out."], "values": {"plasma_frequency_eV": 3.57, "rms_fermi_velocity_1e5_m_per_s": 4.61, "resistivity_times_mean_free_path_1e-16_ohm_m2": 18.7, "lowest_plasma_frequency_eV": 3.28, "highest_plasma_frequency_eV": 3.95, "resistivity_times_mean_free_path_along_best_axis_1e-16_ohm_m2": 16.3, "resistivity_times_mean_free_path_along_worst_axis_1e-16_ohm_m2": 21.7}, "structure": {"cell": {"a": 5.639, "b": 7.78, "c": 8.854}, "sites": [["La", "4e", 0, 0.25, 0.4879], ["Rh", "4e", 0, 0.25, 0.8006], ["Rh", "8g", 0.25, 0.0481, 0.25], ["Sb", "4a", 0, 0, 0]], "relaxed_in": "r²SCAN", "starting_structure": "a calculated one from the Alexandria database"}, "ground_state": {"method": "r²SCAN", "program": "dft", "energy_above_hull_meV_per_atom": 78, "magnetic_order": "none"}, "notes_on_the_results": {"notes": ["The plasma frequency is 3.95 eV along c, 3.46 along a and 3.28 along b, with a root mean square of 3.57. On their own k-mesh, these sums have 0.45 states per eV and atom at the Fermi level.", "The resistivity times λ is 16.3 × 10⁻¹⁶ Ω m² along c, 19.0 along a and 21.7 along b, with a harmonic mean of 18.7."]}, "run_times": {"this_property": ["r²SCAN single point with band energies, 13 runs (10 atoms, 256 k-points): from 17 s (bands at 71 k-points) to 58 s (bands at 957 k-points) on 16 vCPUs, summing to 6.8 min.", "BoltzTraP2, band interpolation and Boltzmann transport, 4 runs (10 atoms): from 4 s (6 bands, 71 irreducible k-points) to 11 s (7 bands, 1,352 irreducible k-points) on 4 vCPUs (AMD EPYC), summing to 25 s.", "BoltzTraP2, band interpolation and Boltzmann transport (10 atoms, 7 bands, 3,828 irreducible k-points): 46 s on 32 vCPUs (Intel Xeon).", "Together these used 2.3 vCPU-hours."]}}